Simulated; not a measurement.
{"formula": "Ca2Ge", "space_group": "Pnma", "property": "Seebeck coefficient against doping and temperature", "of": {"carriers": "holes"}, "method": {"name": "Boltzmann equation at a constant relaxation time, on r²SCAN's bands with spin–orbit coupling", "program": "The DFT code and BoltzTraP2 26.3.1", "known_error": "In our tests on 18 doped crystals with gaps under 1 eV in r²SCAN, it missed 76 measured coefficients by 24 μV/K in the median, and nine in ten by under 100. Our checks add no k-points between the lines that a note describes, so a value can occasionally be off by several times what they show, above all where many bands cross near an edge, as in a supercell."}, "notes": ["The undoped values hang on the gap, and the coefficient above all on the assumption that electrons and holes have the same relaxation time. At 300 K they hold only for a perfect crystal, since a real one's defects can outnumber so few carriers.", "Each mass is that of one parabolic band with as many holes and the same conductivity or Seebeck coefficient. Those are of the holes alone, and count the undoped crystal's own among them.", "The values without an axis are for grains of all orientations side by side.", "While one sign of carrier conducts, the coefficient depends on how the relaxation time changes with energy, and not on its length. The second set of values has scattering in proportion to the density of states, which in doped crystals missed measurements by more, nearly always falling short, and sometimes had the wrong sign.", "The highest power factor is sought among the dopings of 10¹⁷ to 10²¹ per cm³ that give the coefficient the carriers' own sign, and leave the Fermi level within 0.5 eV of the gap.", "Doping only moves the Fermi level in the static crystal's bands, which is crude at 10²¹ per cm³. Phonon drag and polarons are left out, and whether the crystal can be so doped or so heated isn't calculated."], "caution": "Some of these results are doubtful; see the notes after them.", "values": {"net_doping_per_cm3": [1e+18, 1e+19, 1e+20, 1e+21], "seebeck_coefficient_microvolt_per_K": {"300 K": [458, 264, 101, 21], "600 K": [524, 357, 174, 56], "900 K": [-50, 352, 235, 97]}, "seebeck_coefficient_with_scattering_by_density_of_states_microvolt_per_K": {"300 K": [404, 211, 55, -30], "600 K": [421, 295, 112, -27], "900 K": [-190, 228, 161, 1]}, "seebeck_coefficient_by_axis_microvolt_per_K": {"a": {"300 K": [454, 260, 96, 6], "600 K": [538, 348, 163, 25], "900 K": [284, 386, 215, 55]}, "b": {"300 K": [477, 283, 121, 55], "600 K": [413, 396, 218, 127], "900 K": [-363, 219, 310, 186]}, "c": {"300 K": [480, 286, 121, null], "600 K": [532, 385, 201, 90], "900 K": [-208, 335, 269, 131]}}, "conductivity_over_relaxation_time_1e18_per_ohm_m_s": {"300 K": [0.059, 0.58, 4.8, 21], "600 K": [0.047, 0.44, 3.9, 19], "900 K": [0.17, 0.35, 2.9, 16]}, "conductivity_over_relaxation_time_by_axis_1e18_per_ohm_m_s": {"a": {"300 K": [0.15, 1.4, 12, 43], "600 K": [0.11, 1.1, 9.1, 36], "900 K": [0.23, 0.74, 6.3, 29]}, "b": {"300 K": [0.014, 0.14, 1.4, 12], "600 K": [0.016, 0.14, 1.3, 11], "900 K": [0.2, 0.17, 1.2, 11]}, "c": {"300 K": [0.015, 0.15, 1.5, null], "600 K": [0.015, 0.14, 1.4, 8.9], "900 K": [0.085, 0.13, 1.1, 7.8]}}, "undoped_seebeck_coefficient_microvolt_per_K": {"300 K": -208, "600 K": -160, "900 K": -164}, "undoped_seebeck_coefficient_with_scattering_by_density_of_states_microvolt_per_K": {"300 K": -691, "600 K": -375, "900 K": -250}, "undoped_seebeck_coefficient_by_axis_microvolt_per_K": {"a": {"300 K": 722, "600 K": 363, "900 K": 196}, "b": {"300 K": -995, "600 K": -555, "900 K": -406}, "c": {"300 K": -478, "600 K": -331, "900 K": -308}}, "undoped_conductivity_over_relaxation_time_1e18_per_ohm_m_s": {"300 K": 1.5e-05, "600 K": 0.014, "900 K": 0.18}, "undoped_conductivity_over_relaxation_time_by_axis_1e18_per_ohm_m_s": {"a": {"300 K": 1.9e-05, "600 K": 0.016, "900 K": 0.2}, "b": {"300 K": 2.1e-05, "600 K": 0.019, "900 K": 0.24}, "c": {"300 K": 5.4e-06, "600 K": 0.006, "900 K": 0.095}}, "undoped_carriers_of_each_sign_per_cm3": {"300 K": 100000000000000.0, "600 K": 1.1e+17, "900 K": 1.9e+18}, "fermi_level_below_the_valence_band_top_eV": {"300 K": [-0.08, -0.01, 0.08, 0.3], "600 K": [-0.21, -0.09, 0.05, 0.27], "900 K": [-0.32, -0.21, -0.02, 0.22]}, "conductivity_mass_in_electron_masses": {"300 K": [0.47, 0.49, 0.58, 1.3], "600 K": [0.63, 0.63, 0.72, 1.5], "900 K": [0.89, 0.9, 0.98, 1.8]}, "seebeck_mass_in_electron_masses": {"300 K": [0.76, 0.76, 0.79, 0.69], "600 K": [0.8, 0.8, 0.82, 0.94], "900 K": [0.91, 0.91, 0.93, 1.2]}, "highest_power_factor_over_relaxation_time_1e10_W_per_m_K2_s": {"300 K": 5.4, "600 K": 12, "900 K": 18}, "doping_at_that_power_factor_per_cm3": {"300 K": 5e+19, "600 K": 1e+20, "900 K": 3e+20}, "seebeck_coefficient_at_that_power_factor_microvolt_per_K": {"300 K": 148, "600 K": 163, "900 K": 164}, "gap_of_these_bands_eV": 0.6}, "structure": {"cell": {"a": 7.654, "b": 4.832, "c": 9.015}, "sites": [["Ca", "4c", 0.0188, 0.25, 0.1768], ["Ca", "4c", 0.1531, 0.25, 0.5757], ["Ge", "4c", 0.2536, 0.25, 0.8966]], "relaxed_in": "r²SCAN", "starting_structure": "a calculated one from the Materials Project"}, "ground_state": {"method": "r²SCAN", "program": "dft", "energy_above_hull_meV_per_atom": 0, "magnetic_order": "none"}, "notes_on_the_results": {"notes": ["The undoped crystal's own electrons and holes change the coefficient by 10 μV/K or more up to 10¹⁸ per cm³ at 600 K and up to 10¹⁹ at 900 K, and the second set's often at heavier doping and lower temperature too. Those values, of which some even have their sign reversed, hang on the gap, and on giving electrons and holes the same relaxation time. r²SCAN usually makes a gap too narrow. HSE06 gives these bands a gap of 0.74 eV.", "The bands have a gap of 0.60 eV, against a gap of 0.60 eV without spin–orbit coupling.", "Within 0.3 eV of their top, the valence bands have maxima at Γ (one valley).", "The sums count the calculated bands' states within 1.2 eV of the band edges, with BoltzTraP2's limit on the Fermi function's argument (fd._FD_XMAX) set to 60. For the second set, our script finds the mean squared velocity at each energy in bins of 0.005 meV, on up to eight randomly shifted k-meshes.", "BoltzTraP2 interpolated the bands from 687 k-points that symmetry leaves distinct, and misses further points near the edges by about 1 meV. The crystal's lattice planes lie up to 9.0 Å apart, so each k-point near a band edge was put on a line of 12 across the zone, at right angles to those planes. As a check, the sums were repeated with lines of half as many, and with a Fourier series that is smoother from one line to the next, each time with other random shifts. That changes the given tables of Seebeck coefficients and conductivities by 4% or less, with a coefficient's size taken as at least 86 μV/K and at most 500. Any that it changes by over 5%, or doesn't give, is null, as is an axis's coefficient wherever its conductivity is. So is any mass or power factor that rests on one, or itself changes by over 10%, or whose best doping isn't settled.", "The remaining notes are on the crystal's structure and ground state.", "At its size, the gap in r²SCAN is typically 20 to 40% too narrow, by our tests, and can be under half the real one."]}, "run_times": {"this_property": ["r²SCAN+SOC single point with band energies, 4 runs (12 atoms, 60 k-points): from 26 s (bands at 30 k-points) to 48 s (bands at 91 k-points) on 16 vCPUs (AMD EPYC), summing to 2.4 min.", "r²SCAN+SOC single point with band energies, 2 runs (12 atoms, 60 k-points, bands at 229 k-points): 99 s to 1.7 min each on 16 vCPUs (Intel Xeon).", "BoltzTraP2, band interpolation and Boltzmann transport, 3 runs (12 atoms, 16 bands): from 20 s (687 irreducible k-points) to 37 s (550 irreducible k-points) on 4 vCPUs (Intel Xeon), summing to 92 s.", "BoltzTraP2, band interpolation and search for valleys (12 atoms, 16 bands, 235 irreducible k-points): 5 s on 4 vCPUs (Intel Xeon).", "Together these used 99 vCPU-minutes."]}}